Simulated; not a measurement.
{"subject": "Diffusion of one S adatom on Mo(211)", "series": ["Adatoms on Mo(211), in which the adatom changes", "S adatoms on metals' bcc (211) faces, in which the substrate's metal changes"], "substrate": "The cell has Mo₈₄ and one adatom, in 10.89 × 13.34 Å at 90°, and is 23.2 Å high. It was cut from the bcc crystal (a = 3.143 Å in r²SCAN+rVV10), with close-packed rows along x, and its lowest 36 atoms are held. The clean slab was relaxed in each semilocal method, also from one random shake, which found nothing lower by over 0.02 eV. No other reconstruction was tried, whatever the real face does.", "method": {"r²SCAN+rVV10": "Plane-wave PAW in the DFT code, with a cutoff of 450 eV (the middle of a smooth one), 3 × 3 k-points centred on Γ, Gaussian smearing of 0.15 eV extrapolated to zero, and a dipole correction. Sites and saddles were run without spin, unless a test of each found a lower magnetic state. Each site and saddle is converged to 0.03 eV/Å on DFT's own forces, and each saddle's DFT curvature along its path is negative or nearly zero, unless a doubt says otherwise. Forces had an SCF tolerance of 1e-6 eV an atom, which is looser than the default. Each energy had the default, and the program's search for lower electronic states. In a magnetic slab that search keeps the order of the slab's moments.", "PBEsol": "Converged in the same way at its own lattice constant (-0.4%), with a cutoff of 420 eV. Its points began at r²SCAN+rVV10's, and it had no search of its own for other sites or paths.", "RPBE": "Converged in the same way at its own lattice constant (+1.0%), with a cutoff of 420 eV. r²SCAN+rVV10's points didn't give its barriers, so it had a search of its own, from those paths.", "search": "The learned potential PET-MAD-S v1.6.0 and then PET-OMat-S v1.0.0, corrected to this case's 26 r²SCAN+rVV10 points, proposed the structures. From 9 unlike places it found 3 sites and traced 5 paths between sites. Exchange with the surface's atoms isn't covered. Every energy here is DFT's, but which sites a saddle joins, and the stability of each point in other directions, rest on that corrected potential.", "left_out": "The energies have no zero-point or thermal part, and no spin–orbit coupling. The cell is neutral, and the surface has no defects but those named."}, "known_errors": ["Against 87 measured barriers on flat faces, mostly of metals, r²SCAN+rVV10's median error is 26% (0.08 eV), more often too high than too low, which misses our mark of 20%. Between cases that share an adatom or a substrate and differ by over 0.1 eV, it has the right order in 169 of 186 pairs, with a mean error of 47% of the mean difference. The measurements have errors too, and those of different laboratories sometimes differ severalfold. On the 67 that all three have, the median errors are 25% in r²SCAN+rVV10, 26% in PBEsol and 19% in RPBE.", "Against 26 measured adsorption energies of metal atoms, nearly all on metals, r²SCAN+rVV10's median error is 26% (0.53 eV; always guessing the measured median gives 15%), and it binds too strongly in 21. That misses our mark of 10%.", "A harder search from other starts, begun on another potential, was made for 24 random cases of this sort. It changed none of 31 barriers by over 0.03 eV, and 2 more had a value in only one of the searches. Rearranged structures are only met by chance, and it met one over 0.1 eV below the usual search's lowest in 1 of those cases. In one its lowest site was 1.6 eV (20%) higher.", "In 15 random cases on flat metals, two more layers with a finer k-mesh and more vacuum changed barriers by a mean of 0.01 eV (2% of their mean size) and at most 0.03 eV, and adsorption energies by a mean of 0.04 eV (1% or less of their mean size) and at most 0.14 eV. In 1 case the larger cell gave no barrier. In one more the two cells' lowest sites were unlike structures, 2.8 eV apart.", "In 11 random cases on flat metals, a wider cell changed barriers by a mean of 0.01 eV (3% of their mean size) and at most 0.07 eV, and adsorption energies by a mean of 0.04 eV (1% of their mean size) and at most 0.11 eV. In one more the two cells' lowest sites were unlike structures, 1.1 eV apart."], "meanings": "An adsorption energy is from the clean slab and the free atom, and is negative where the atom binds. A barrier for hopping is the highest saddle on the lowest route that was found from the adatom's lowest site to a copy of it, less that site's energy. A structure counts as rearranged, and not as a site, if an atom of the slab has left its place, or if the adatom lies over 2 Å below where it would touch the slab from above (by covalent radii).", "doubts": ["Some of these results are doubtful; see the notes after them."], "energies_eV": {"barrier for hopping, in the easiest direction": {"r²SCAN+rVV10": 0.321, "PBEsol": 0.355, "RPBE": 0.232}, "barrier for hopping, in any other direction": {"r²SCAN+rVV10": 0.375, "PBEsol": 0.425, "RPBE": 0.359}, "adsorption energy": {"r²SCAN+rVV10": -6.233, "PBEsol": -6.458, "RPBE": -5.521}}, "agreement_between_methods": ["The barrier for hopping spans 0.123 eV among these 3 methods, or 41% of their mean size.", "The adsorption energy spans 0.937 eV among these 3 methods, or 15% of their mean size.", "In PBEsol the saddle that is given here for another direction is the lower one, so there it gives the easiest direction's barrier.", "They agree on the sign of each energy that more than one of them gives."], "rates_per_second": {"about": "At 25, 100, 250 and 400 °C, for crossing one copy of that saddle from the site that its barrier counts from, by transition-state theory with no tunnelling or recrossing. The prefactors haven't been checked against measurements, and an error of 0.1 eV in a barrier changes a rate 49-fold at 25 °C and 5.6-fold at 400 °C.", "hopping, in the easiest direction": {"prefactor": "6.2e12, 7.8e12, 1.1e13, 1.4e13 (assumed to be kT/h, so these rates may be tenfold off or more)", "r²SCAN+rVV10": "2.3e7, 3.6e8, 8.8e9, 5.5e10", "PBEsol": "6.2e6, 1.2e8, 4.1e9, 3.1e10", "RPBE": "7.4e8, 5.7e9, 6.3e10, 2.6e11", "fastest_over_slowest": "1.2e2, 46, 15, 8.3"}, "hopping, in any other direction": {"prefactor": "6.2e12, 7.8e12, 1.1e13, 1.4e13 (assumed to be kT/h, so these rates may be tenfold off or more)", "r²SCAN+rVV10": "2.8e6, 6.7e7, 2.7e9, 2.2e10", "PBEsol": "4.1e5, 1.4e7, 8.8e8, 9.2e9", "RPBE": "5.3e6, 1.1e8, 3.8e9, 2.9e10", "fastest_over_slowest": "13, 7.8, 4.3, 3.1"}}, "routes_in_r²SCAN+rVV10": {"barrier for hopping, in the easiest direction": "The route runs across the close-packed rows. On the corrected potential the route has 4 moves, of 1.2, 1.7, 1.6 and 1.2 Å, and advances by (0.0, -4.4) Å.", "barrier for hopping, in any other direction": "The route runs along the close-packed rows. On the corrected potential the route has 2 moves, of 1.2 and 2.0 Å, and advances by (2.7, 0.0) Å."}, "sites_and_saddles_in_r²SCAN+rVV10": {"lowest site": {"nearest_neighbours_A": "1 Mo at 2.42, 1 Mo at 2.45, 1 Mo at 2.51", "height_over_the_clean_slab's_outermost_atom_A": 1.3, "most_displaced_atom_of_the_slab": "Mo, by 0.13 Å", "adatom's_Bader_charge_e": -0.94, "adatom's_Hirshfeld_moment_muB": 0.0, "cell's_moment_muB": 0.21, "change_in_the_work_function_eV": 0.1, "atoms_around_the_adatom_A": "S 0.00 0.00 0.00; Mo 1.40 1.51 -1.26; Mo -1.51 1.44 -1.28; Mo 0.35 -0.75 -2.37; Mo 1.29 -2.97 -1.28; Mo -2.43 -0.75 -2.42; Mo -1.47 -2.97 -1.30; Mo 3.07 -0.73 -2.41; Mo -0.61 1.49 -3.64"}, "saddle of the hop in the easiest direction": {"energy_over_the_lowest_site_eV": 0.321, "nearest_neighbours_A": "1 Mo at 2.34, 1 Mo at 2.35", "height_over_the_clean_slab's_outermost_atom_A": 1.83, "most_displaced_atom_of_the_slab": "Mo, by 0.11 Å", "adatom's_Bader_charge_e": -0.86, "adatom's_Hirshfeld_moment_muB": 0.0, "cell's_moment_muB": 0.26, "change_in_the_work_function_eV": 0.23, "adatom's_rough_share_of_the_motion_along_the_path": 0.95, "atoms_around_the_adatom_A": "S 0.00 0.00 0.00; Mo 1.43 0.60 -1.76; Mo -1.45 0.58 -1.75; Mo 0.41 -1.62 -2.91; Mo 0.41 2.80 -2.93; Mo -2.33 -1.62 -2.93"}, "saddle of the hop in another direction": {"energy_over_the_lowest_site_eV": 0.375, "nearest_neighbours_A": "1 Mo at 2.46, 2 Mo at 2.50", "height_over_the_clean_slab's_outermost_atom_A": 1.25, "most_displaced_atom_of_the_slab": "Mo, by 0.10 Å", "adatom's_Bader_charge_e": -0.93, "adatom's_Hirshfeld_moment_muB": 0.01, "cell's_moment_muB": 0.61, "change_in_the_work_function_eV": 0.09, "adatom's_rough_share_of_the_motion_along_the_path": 0.91, "atoms_around_the_adatom_A": "S 0.00 0.00 0.00; Mo -0.56 0.00 -2.39; Mo 0.44 2.14 -1.21; Mo 0.44 -2.15 -1.21; Mo 2.21 0.00 -2.39; Mo -2.33 2.22 -1.25; Mo -2.33 -2.23 -1.26; Mo -3.28 0.00 -2.36; Mo 3.14 2.22 -1.27; Mo 3.14 -2.22 -1.27"}, "other site 1": {"energy_over_the_lowest_site_eV": 0.004, "nearest_neighbours_A": "1 Mo at 2.50, 2 Mo at 2.52, 1 Mo at 2.59", "height_over_the_clean_slab's_outermost_atom_A": 1.03, "most_displaced_atom_of_the_slab": "Mo, by 0.06 Å", "adatom's_Bader_charge_e": -0.98, "adatom's_Hirshfeld_moment_muB": 0.0, "cell's_moment_muB": 0.27, "change_in_the_work_function_eV": 0.04, "atoms_around_the_adatom_A": "S 0.00 0.00 0.00; Mo 1.26 0.00 -2.16; Mo -0.59 -2.22 -1.04; Mo -0.59 2.22 -1.04; Mo -1.54 0.00 -2.08; Mo 2.20 -2.25 -1.01; Mo 2.20 2.25 -1.01; Mo 0.25 -2.23 -3.40; Mo 0.25 2.23 -3.40; Mo -3.30 -2.26 -1.02; Mo -3.30 2.26 -1.02"}, "other site 2": {"energy_over_the_lowest_site_eV": 0.286, "nearest_neighbours_A": "1 Mo at 2.33, 1 Mo at 2.35", "height_over_the_clean_slab's_outermost_atom_A": 1.95, "most_displaced_atom_of_the_slab": "Mo, by 0.11 Å", "adatom's_Bader_charge_e": -0.85, "adatom's_Hirshfeld_moment_muB": 0.0, "cell's_moment_muB": 0.36, "change_in_the_work_function_eV": 0.27, "atoms_around_the_adatom_A": "S 0.00 0.00 0.00; Mo 1.40 0.07 -1.86; Mo -1.42 0.07 -1.87; Mo 0.43 -2.13 -3.06; Mo 0.42 2.28 -3.06; Mo -0.52 0.08 -4.30; Mo -2.31 -2.15 -3.04"}}, "in_the_other_searches": {"RPBE": {"lowest site": {"nearest_neighbours_A": "1 Mo at 2.42, 1 Mo at 2.46, 1 Mo at 2.55", "size_of_the_adatom's_moment_muB": 0.0}, "saddle of the easiest hop": {"nearest_neighbours_A": "1 Mo at 2.36, 1 Mo at 2.37", "size_of_the_adatom's_moment_muB": 0.0}}}, "clean_surface": {"work_function_eV": {"r²SCAN+rVV10": 4.17, "PBEsol": 4.17, "RPBE": 3.91}, "top_layer's_d_band_centre_from_the_Fermi_level_eV": {"r²SCAN+rVV10": {"Mo": -0.21}}, "largest_Hirshfeld_moment_of_an_atom_muB": {"r²SCAN+rVV10": 0.22, "PBEsol": 0.0, "RPBE": 0.0}}, "free_atom": {"moment_muB": {"r²SCAN+rVV10": 2.0, "PBEsol": 2.0, "RPBE": 2.0}}, "notes_on_the_results": {"doubts": ["The clean slab is magnetic in r²SCAN+rVV10 (up to 0.22 μB on an atom), but not in PBEsol and RPBE. That magnetism may be an error of the functional, which its values then carry."]}, "run_times": ["r²SCAN+rVV10 relaxation of a bulk metal in the DFT code (1 atoms): 9 s on 8 vCPUs (AMD EPYC).", "r²SCAN+rVV10 relaxation of a clean slab (84 atoms): 2,131 s on 16 vCPUs (AMD EPYC).", "search for sites and paths on the learned potential PET-MAD-S v1.6.0 (85 atoms): 128 s on 8 vCPUs (Intel Xeon).", "r²SCAN+rVV10 single points that steer the search in the DFT code, 3 runs (85 atoms): 10 to 20 s each on one H100.", "search for sites and paths on the learned potential PET-OMat-S v1.0.0, corrected to the DFT points so far, 7 runs (85 atoms): 104 to 203 s each on 8 vCPUs (AMD EPYC, Intel Xeon).", "r²SCAN+rVV10 points that settle a minimum, and its search for lower states, in the DFT code, 3 runs (85 atoms): 113 to 137 s each on one H100.", "r²SCAN+rVV10 points that settle a saddle, and its search for lower states, in the DFT code, 2 runs (85 atoms): 128 to 130 s each on one H100.", "r²SCAN+rVV10 single point of a clean slab, with the search for lower states, in the DFT code (84 atoms): 2,612 s on 16 vCPUs (AMD EPYC).", "r²SCAN+rVV10 states of a free atom in the DFT code (1 atoms): 236 s on 8 vCPUs (AMD EPYC).", "r²SCAN+rVV10 single points for the adatom's vibrations in the DFT code, 3 runs (85 atoms): 61 to 72 s each on one H100.", "PBEsol relaxation of a bulk metal in the DFT code (1 atoms): 7 s on 8 vCPUs (AMD EPYC).", "PBEsol relaxation of a clean slab, 2 runs (84 atoms): 53 to 301 s each on 16 vCPUs (AMD EPYC).", "PBEsol single point of a clean slab, with the search for lower states, in the DFT code (84 atoms): 290 s on 16 vCPUs (AMD EPYC).", "PBEsol states of a free atom in the DFT code (1 atoms): 37 s on 8 vCPUs (AMD EPYC).", "PBEsol points that settle a saddle, and its search for lower states, in the DFT code, 2 runs (85 atoms): 33 to 37 s each on one H100.", "PBEsol points that settle a minimum, and its search for lower states, in the DFT code, 3 runs (85 atoms): 31 to 32 s each on one H100.", "RPBE relaxation of a bulk metal in the DFT code (1 atoms): 7 s on 8 vCPUs (AMD EPYC).", "RPBE relaxation of a clean slab, 2 runs (84 atoms): 43 to 375 s each on 16 vCPUs (AMD EPYC).", "RPBE single point of a clean slab, with the search for lower states, in the DFT code (84 atoms): 322 s on 16 vCPUs (AMD EPYC).", "RPBE states of a free atom in the DFT code (1 atoms): 31 s on 8 vCPUs (AMD EPYC).", "RPBE points that settle a saddle, and its search for lower states, in the DFT code, 3 runs (85 atoms): 35 to 49 s each on one H100.", "RPBE points that settle a minimum, and its search for lower states, in the DFT code, 3 runs (85 atoms): 32 to 41 s each on one H100.", "RPBE single points that steer the search in the DFT code (85 atoms): 11 s on one H100."]}